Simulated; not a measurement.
{"material": "amorphous SiO₂/largely crystalline HfO₂ with an oxide layer of 75% Be and 25% Tb", "family": "dipole layers between amorphous silica and largely crystalline hafnia", "design": {"dopant": "Be", "codopant": "Tb", "share": 25}, "added_cations_1e14_per_cm2": {"Be": 5.44, "Tb": 1.81}, "method": "Learned potentials made this structure. NEP89 quenched the two films, and PET-MAD relaxed them, and then, with every mass set to 25 u, melted the middle of the stack at 5000 K, held it at 3200 K for 4.5 ps, cooled it to 1400 K in 9 ps and then to 100 K, and relaxed it. r²SCAN in our DFT code at 500 eV (PAW, Γ point, dipole correction) then relaxed it for up to 12 steps, towards 0.12 eV/Å. Atoms tagged 0 stayed where the potentials put them, and those tagged 2 moved as one body. The undoped stacks' and crystalline oxides' values were calculated beforehand in our DFT code, with the same PAW files. A threshold shift is the vacuum step of a blank, which is the same stack with a layer of HfO₂, less this stack's. The learned potential is poor for open 4f shells, so it melted Y in place of Tb, and only the DFT relaxation tells the two apart. There Tb is trivalent, with its 4f electrons held in the core, so their levels are left out of the gap.", "check_against_measurements": "This method missed its check: for six elements, differences between mean shifts were 0.32 V off, where 0.25 was allowed and predicting no change gives 0.44. That supports a large change's direction, and not its size. The other quantities are unchecked. No measured shift was compared for Be. No measured shift was compared for Tb.", "limits": "There is no silicon channel, gate metal or fixed charge, and the layer was put at the interface by hand. The potentials have no explicit long-range electrostatics. PET-MAD's energies favour large dipoles more than r²SCAN's do, so it probably exaggerates differences between layers. The slab's free faces can set its gap. The melt's height is fixed by an assumed volume for each oxide, which the added thickness mostly repeats.", "note": "This is one small glass. Its step scatters from glass to glass by 0.6 to 1.2 V, depending on the layer, so only the mean of many is a prediction. A state's shares are as our DFT code divides it among the atoms, and another division would give other shares.", "caution": "Some of these results are doubtful; see the notes after them.", "zero_of_the_shifts": "The blank only adds HfO₂ to HfO₂, which should shift nothing, yet its vacuum step lies 0.26 ± 0.05 V from that of the stack with no layer, for an unknown cause. So the zero of these shifts is unsure by about that much, and those from the blank were mostly more negative than the measured ones. This layer's mean shift is negative from the blank and positive from the stack with no layer, so the calculation doesn't show which way it moves a threshold.", "threshold_shift_of_all_cells_V": {"mean": -0.131, "standard_error": 0.073, "cells": 128, "mean_from_the_stack_with_no_layer": 0.133}, "r2SCAN": {"vacuum_step_hafnia_less_silica_eV": -2.19, "slab_gap_eV": 3.674, "highest_filled_state_shares": {"Si": 0.03, "O": 0.94, "Hf": 0.01, "Tb": 0.0, "Be": 0.01}, "lowest_empty_state_shares": {"Si": 0.0, "O": 0.37, "Hf": 0.62, "Tb": 0.0, "Be": 0.01}, "threshold_shift_V": 0.168, "largest_force_left_eV_per_angstrom": 0.028, "dopants": {"Be": {"effective_coordination_number": 3.03, "oxygen_bond_angstrom": 1.556, "share_of_its_oxygens_on_Si": 0.47, "share_of_its_oxygens_on_Hf": 0.59}, "Tb": {"effective_coordination_number": 5.09, "oxygen_bond_angstrom": 2.27, "share_of_its_oxygens_on_Si": 0.45, "share_of_its_oxygens_on_Hf": 0.73}}, "Si_O_Si_bridges": 40, "oxygens_on_one_Si": 16, "O_O_bonds": 0}, "structure_from_the_learned_potentials": {"cell_angstrom": [10.5, 10.5, 28.0], "elements": "Si O Si O Si O Si Si O O O Si O Si O O O Si O O O O Si O Si O O O O Si O O O O O O Si Si Si Si Si O O O O O Si O O O O O O O O O Si O O O Si Si O O O Si O Si O O Si Si O O Hf Hf O O Hf O Hf O O O O Hf Hf O Hf O Hf O O Hf O O O O O Hf O Hf O O O O Hf O O O O Hf O O Hf O O Hf Hf O O Hf O Hf Hf O Hf O O O Hf O O O Hf O O O O O O Hf Hf O O Tb O O Be O O O Tb Be O Be O Be Be O Be", "tags": "01010000111111011111110110011001001011101000011110000010000101001101001012122112212112211222111221112121111122121111221112221212122122122212122211111111111111111", "positions_angstrom": [[3.743, 9.258, 7.316], [5.904, 2.56, 10.842], [0.996, 9.025, 6.474], [3.866, 1.042, 10.739], [5.669, 6.847, 7.482], [3.729, 0.395, 7.529], [1.188, 6.043, 6.155], [9.689, 3.949, 5.924], [8.454, 9.087, 12.499], [3.447, 9.053, 11.74], [7.075, 3.953, 12.559], [8.702, 1.37, 9.383], [1.606, 7.665, 10.468], [3.409, 4.795, 11.754], [6.398, 7.084, 8.907], [7.651, 7.084, 13.951], [9.384, 5.52, 15.168], [8.47, 6.899, 15.364], [0.174, 4.619, 10.007], [8.855, 0.15, 10.429], [9.338, 8.174, 15.81], [0.664, 2.354, 11.255], [3.985, 4.706, 6.276], [7.046, 0.752, 12.409], [1.258, 0.239, 15.735], [5.349, 4.508, 5.351], [6.988, 3.467, 7.184], [8.492, 2.705, 10.363], [2.0, 0.652, 12.656], [10.188, 5.199, 8.589], [9.614, 4.097, 7.551], [9.674, 0.821, 12.849], [8.946, 6.193, 8.874], [3.477, 3.138, 6.515], [3.757, 6.318, 11.316], [4.702, 2.614, 8.597], [7.178, 3.499, 10.954], [8.477, 7.495, 12.562], [4.463, 2.427, 10.184], [4.295, 1.884, 7.212], [0.417, 3.892, 11.438], [2.595, 9.152, 6.167], [4.532, 5.652, 7.527], [8.241, 4.316, 5.218], [0.747, 9.041, 8.085], [1.779, 4.709, 12.084], [2.736, 7.578, 11.687], [7.78, 6.976, 11.196], [9.955, 6.967, 12.79], [8.18, 1.117, 6.18], [0.695, 7.567, 5.808], [9.844, 1.242, 8.19], [0.072, 10.287, 5.986], [0.232, 5.026, 5.338], [1.691, 10.24, 10.202], [2.716, 5.594, 5.751], [6.854, 4.629, 6.033], [5.634, 1.477, 6.4], [7.288, 1.22, 8.591], [3.568, 3.717, 10.581], [9.772, 1.103, 6.538], [8.437, 0.098, 11.996], [5.046, 8.304, 6.979], [3.22, 8.6, 8.709], [7.005, 4.815, 10.052], [7.562, 6.3, 9.744], [6.85, 6.189, 6.543], [1.744, 8.859, 9.363], [0.929, 5.877, 7.766], [10.278, 2.436, 5.74], [2.78, 0.026, 11.403], [7.044, 1.832, 7.095], [9.94, 4.268, 12.693], [3.208, 3.074, 20.769], [6.585, 1.536, 16.46], [1.959, 6.566, 22.355], [6.062, 4.821, 22.779], [7.381, 1.493, 18.439], [2.941, 10.194, 18.557], [0.812, 4.817, 22.782], [1.96, 3.068, 22.355], [2.01, 1.616, 18.69], [8.457, 3.068, 20.77], [4.418, 1.205, 19.14], [6.229, 4.598, 14.907], [9.871, 8.316, 21.251], [7.209, 3.069, 22.356], [7.393, 6.686, 16.624], [3.558, 2.942, 18.592], [0.815, 8.317, 22.776], [4.622, 8.32, 21.251], [5.736, 10.07, 20.966], [4.432, 4.789, 19.091], [6.06, 4.834, 16.93], [2.545, 1.155, 15.65], [0.814, 1.319, 22.778], [8.456, 6.572, 20.769], [7.1, 8.318, 18.836], [2.142, 7.126, 13.104], [1.036, 4.529, 16.574], [3.255, 4.822, 22.727], [8.389, 6.676, 18.632], [0.485, 6.565, 20.966], [7.902, 1.44, 14.745], [4.455, 8.332, 19.146], [9.599, 8.496, 19.047], [5.64, 8.513, 17.442], [1.397, 9.227, 15.203], [0.487, 3.069, 20.965], [3.206, 10.068, 20.768], [9.758, 1.192, 19.082], [9.872, 4.817, 21.252], [2.097, 8.14, 18.206], [7.041, 10.02, 16.931], [8.664, 3.11, 18.499], [4.806, 6.595, 17.136], [8.506, 1.322, 22.727], [1.958, 10.067, 22.353], [0.694, 8.091, 16.663], [7.744, 3.297, 16.604], [1.789, 5.304, 18.511], [9.872, 1.319, 21.252], [6.064, 1.319, 22.781], [7.208, 6.57, 22.354], [8.286, 10.083, 18.687], [3.256, 8.319, 22.726], [3.372, 6.57, 18.655], [3.256, 1.32, 22.721], [7.306, 4.897, 18.53], [8.503, 4.82, 22.724], [4.622, 4.82, 21.252], [9.711, 4.855, 19.265], [8.507, 8.319, 22.727], [8.456, 10.07, 20.77], [0.783, 5.835, 13.721], [5.736, 3.069, 20.967], [3.207, 6.569, 20.769], [6.065, 8.322, 22.778], [2.828, 3.724, 16.823], [0.483, 10.068, 20.966], [10.436, 2.998, 17.445], [4.624, 1.319, 21.25], [7.21, 10.069, 22.356], [5.735, 6.571, 20.964], [0.985, 10.394, 17.389], [8.415, 3.734, 14.324], [10.173, 6.434, 17.644], [5.443, 1.581, 14.709], [0.55, 1.474, 18.135], [1.362, 6.438, 15.707], [1.367, 4.013, 14.705], [4.26, 9.871, 17.113], [3.474, 2.795, 14.887], [6.611, 1.177, 13.773], [5.175, 2.965, 17.103], [5.796, 4.413, 13.436], [10.409, 1.001, 15.341], [0.397, 5.769, 18.843], [9.324, 0.863, 14.379], [4.279, 4.309, 13.066], [0.638, 1.238, 12.266]]}, "structure_after_r2SCAN": {"cell_angstrom": [10.5, 10.5, 28.0], "elements": "Si O Si O Si O Si Si O O O Si O Si O O O Si O O O O Si O Si O O O O Si O O O O O O Si Si Si Si Si O O O O O Si O O O O O O O O O Si O O O Si Si O O O Si O Si O O Si Si O O Hf Hf O O Hf O Hf O O O O Hf Hf O Hf O Hf O O Hf O O O O O Hf O Hf O O O O Hf O O O O Hf O O Hf O O Hf Hf O O Hf O Hf Hf O Hf O O O Hf O O O Hf O O O O O O Hf Hf O O Tb O O Be O O O Tb Be O Be O Be Be O Be", "tags": "01010000111111011111110110011001001011101000011110000010000101001101001012122112212112211222111221112121111122121111221112221212122122122212122211111111111111111", "positions_angstrom": [[3.743, 9.258, 7.316], [5.98, 2.548, 10.849], [0.996, 9.025, 6.474], [3.956, 1.03, 10.696], [5.669, 6.847, 7.482], [3.729, 0.395, 7.529], [1.188, 6.043, 6.155], [9.689, 3.949, 5.924], [8.649, 9.067, 12.457], [3.567, 9.062, 11.625], [7.231, 3.989, 12.497], [8.711, 1.355, 9.362], [1.637, 7.683, 10.46], [3.565, 4.864, 11.663], [6.398, 7.084, 8.907], [7.903, 7.071, 13.905], [9.693, 5.564, 15.097], [8.794, 6.947, 15.271], [0.212, 4.635, 9.994], [8.923, 0.108, 10.356], [9.678, 8.22, 15.688], [0.858, 2.382, 11.188], [3.985, 4.706, 6.276], [7.221, 0.728, 12.369], [1.623, 0.278, 15.528], [5.349, 4.508, 5.351], [6.988, 3.467, 7.184], [8.557, 2.692, 10.337], [2.126, 0.64, 12.621], [10.188, 5.199, 8.589], [9.614, 4.097, 7.551], [9.856, 0.814, 12.725], [8.946, 6.193, 8.874], [3.477, 3.138, 6.515], [3.879, 6.364, 11.143], [4.702, 2.614, 8.597], [7.249, 3.499, 10.911], [8.657, 7.478, 12.477], [4.544, 2.42, 10.176], [4.295, 1.884, 7.212], [0.582, 3.909, 11.388], [2.595, 9.152, 6.167], [4.532, 5.652, 7.527], [8.241, 4.316, 5.218], [0.747, 9.041, 8.085], [1.933, 4.774, 11.985], [2.86, 7.595, 11.577], [7.837, 6.962, 11.183], [10.14, 6.933, 12.644], [8.18, 1.117, 6.18], [0.695, 7.567, 5.808], [9.844, 1.242, 8.19], [0.072, 10.287, 5.986], [0.232, 5.026, 5.338], [1.732, 10.26, 10.187], [2.716, 5.594, 5.751], [6.854, 4.629, 6.033], [5.634, 1.477, 6.4], [7.288, 1.22, 8.591], [3.671, 3.717, 10.566], [9.772, 1.103, 6.538], [8.601, 0.068, 11.936], [5.046, 8.304, 6.979], [3.22, 8.6, 8.709], [7.019, 4.806, 10.01], [7.568, 6.301, 9.729], [6.85, 6.189, 6.543], [1.749, 8.874, 9.353], [0.929, 5.877, 7.766], [10.278, 2.436, 5.74], [2.871, 0.021, 11.349], [7.044, 1.832, 7.095], [10.144, 4.247, 12.678], [3.668, 3.127, 20.583], [6.909, 1.548, 16.378], [2.419, 6.619, 22.169], [6.522, 4.873, 22.593], [7.802, 1.519, 18.315], [3.375, 10.262, 18.358], [1.272, 4.87, 22.596], [2.42, 3.121, 22.169], [2.418, 1.665, 18.487], [8.917, 3.12, 20.583], [4.837, 1.26, 18.966], [6.411, 4.64, 14.851], [10.331, 8.369, 21.065], [7.669, 3.121, 22.17], [7.741, 6.731, 16.542], [3.946, 2.997, 18.434], [1.275, 8.37, 22.59], [5.082, 8.373, 21.065], [6.196, 10.123, 20.78], [4.897, 4.859, 18.865], [6.366, 4.863, 16.902], [2.903, 1.208, 15.499], [1.274, 1.371, 22.592], [8.916, 6.624, 20.583], [7.539, 8.374, 18.689], [2.359, 7.144, 13.025], [1.406, 4.603, 16.448], [3.715, 4.874, 22.541], [8.791, 6.713, 18.476], [0.945, 6.618, 20.78], [8.212, 1.492, 14.662], [4.902, 8.383, 18.969], [10.059, 8.563, 18.855], [6.081, 8.548, 17.272], [1.769, 9.249, 15.045], [0.947, 3.121, 20.779], [3.666, 10.12, 20.582], [10.194, 1.248, 18.912], [10.332, 4.869, 21.066], [2.534, 8.226, 18.022], [7.47, 10.056, 16.775], [9.064, 3.154, 18.335], [5.18, 6.668, 16.963], [8.966, 1.375, 22.541], [2.418, 10.12, 22.166], [1.05, 8.181, 16.542], [8.045, 3.356, 16.505], [2.206, 5.382, 18.388], [10.332, 1.372, 21.065], [6.524, 1.371, 22.595], [7.668, 6.622, 22.168], [8.731, 10.123, 18.506], [3.716, 8.371, 22.54], [3.776, 6.652, 18.469], [3.716, 1.373, 22.534], [7.716, 4.948, 18.435], [8.963, 4.872, 22.538], [5.082, 4.872, 21.066], [10.157, 4.879, 19.087], [8.967, 8.372, 22.541], [8.916, 10.123, 20.584], [1.0, 5.869, 13.633], [6.195, 3.122, 20.781], [3.666, 6.622, 20.583], [6.524, 8.374, 22.592], [3.216, 3.827, 16.687], [0.943, 10.12, 20.779], [10.813, 3.032, 17.263], [5.084, 1.371, 21.064], [7.67, 10.122, 22.17], [6.195, 6.623, 20.778], [1.357, 10.446, 17.202], [8.607, 3.803, 14.247], [10.58, 6.5, 17.523], [5.757, 1.636, 14.651], [0.952, 1.52, 17.93], [1.672, 6.5, 15.58], [1.697, 4.077, 14.593], [4.731, 9.954, 16.952], [3.838, 2.9, 14.771], [6.902, 1.22, 13.726], [5.527, 2.977, 17.018], [5.994, 4.527, 13.365], [10.755, 1.015, 15.157], [0.813, 5.833, 18.7], [9.611, 0.91, 14.259], [4.481, 4.447, 12.964], [0.798, 1.249, 12.174]]}, "notes_on_the_results": {"known_limit": "Where our DFT code holds a lanthanide's 4f shell in the core, it uses pslibrary's PAW files with an added f projector. That projector was set by agreement with VASP, so a repeat in VASP isn't wholly independent. "}, "run_times": ["melt and quench of 2 cells with the learned potential PET-MAD, 64 runs (161 atoms): 2,638 to 6,477 s each on 4 vCPUs (AMD EPYC, Intel Xeon).", "r²SCAN relaxation in our DFT code, 128 runs (161 atoms): 132 to 972 s each on 16 vCPUs (AMD EPYC, Intel Xeon).", "HSE06 single point in our DFT code, 4 runs (161 atoms): 801 to 875 s each on 16 vCPUs (AMD EPYC, Intel Xeon)."]}